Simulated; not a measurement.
{"formula": "Th2TaNbN6", "space_group": "P2_1/c", "property": "spin–orbit splittings at the band edges", "method": {"name": "r²SCAN with spin–orbit coupling", "program": "dft", "known_error": "In our tests on 11 semiconductors with no atom heavier than tellurium, r²SCAN's split-off energies were typically 5% under the measured ones (in Carrier and Wei, arXiv:cond-mat/0403409), while its gaps are usually too narrow, and its spin splittings have had only one test against measurement (Sakano et al., arXiv:1205.3005)."}, "notes": ["The bands, and so the gap, were made self-consistent with spin–orbit coupling, with no atom moved.", "The crystal has an inversion, which with time reversal keeps every level twofold, so no band's spins are split."], "structure": {"cell": {"a": 5.677, "b": 5.748, "c": 9.843, "beta": 125.2}, "sites": [["Th", "4e", 0.2556, 0.042, 0.7501], ["Ta", "2a", 0, 0, 0], ["Nb", "2d", 0.5, 0, 0.5], ["N", "4e", 0.1585, 0.0257, 0.2496], ["N", "4e", 0.2502, 0.7015, 0.0475], ["N", "4e", 0.3439, 0.2005, 0.0476]], "relaxed_in": "r²SCAN", "starting_structure": "a calculated one from the Alexandria database"}, "values": {"r²SCAN_gap_without_the_coupling_eV": 0.79, "r²SCAN_gap_with_the_coupling_eV": 0.73, "valence_top_at": "Γ", "conduction_bottom_at": "Γ", "valence_spin_splitting_meV": 0, "valence_spin_splitting_coefficient_α_eV_Å": 0, "conduction_spin_splitting_meV": 0, "conduction_spin_splitting_coefficient_α_eV_Å": 0}, "ground_state": {"method": "r²SCAN", "program": "dft", "energy_above_hull_meV_per_atom": 6, "magnetic_order": "none"}, "notes_on_the_results": {"notes": ["Without the coupling, neither edge is a threefold level that lies clear of the other bands, so no split-off energy is given.", "The remaining notes are on the crystal's structure and ground state.", "At its size, the gap in r²SCAN is typically 20 to 40% too narrow, by our tests, and can be under half the real one."]}, "run_times": {"this_property": ["r²SCAN+SOC single point with band energies (20 atoms, 60 k-points, with a search for the band edges over many further k-points): 39 s on 16 vCPUs (Intel Xeon)."]}}